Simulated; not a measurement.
{"material": "amorphous SiO₂/largely crystalline HfO₂ with an oxide layer of 50% Li and 50% U", "family": "dipole layers between amorphous silica and largely crystalline hafnia", "design": {"dopant": "Li", "codopant": "U", "share": 50}, "added_cations_1e14_per_cm2": {"Li": 3.63, "U": 3.63}, "method": "Learned potentials made this structure. NEP89 quenched the two films, and PET-MAD relaxed them, and then, with every mass set to 25 u, melted the middle of the stack at 5000 K, held it at 3200 K for 4.5 ps, cooled it to 1400 K in 9 ps and then to 100 K, and relaxed it. r²SCAN at 500 eV (PAW, Γ point, dipole correction) then relaxed it for up to 12 steps, towards 0.12 eV/Å. Atoms tagged 0 stayed where the potentials put them, and those tagged 2 moved as one body. The undoped stacks' and crystalline oxides' values were calculated beforehand in the DFT code, with the same PAW files. A threshold shift is the vacuum step of a blank, which is the same stack with a layer of HfO₂, less this stack's.", "check_against_measurements": "This method missed its check: for six elements, differences between mean shifts were 0.32 V off, where 0.25 was allowed and predicting no change gives 0.44. That supports a large change's direction, and not its size. The other quantities are unchecked. No measured shift was compared for Li. No measured shift was compared for U.", "limits": "There is no silicon channel, gate metal or fixed charge, and the layer was put at the interface by hand. The potentials have no explicit long-range electrostatics. PET-MAD's energies favour large dipoles more than r²SCAN's do, so it probably exaggerates differences between layers. The slab's free faces can set its gap. The melt's height is fixed by an assumed volume for each oxide, which the added thickness mostly repeats.", "note": "This is one small glass. Its step scatters from glass to glass by 0.6 to 1.2 V, depending on the layer, so only the mean of many is a prediction. A state's shares are as the DFT code divides it among the atoms, and another division would give other shares.", "zero_of_the_shifts": "The blank only adds HfO₂ to HfO₂, which should shift nothing, yet its vacuum step lies 0.26 ± 0.05 V from that of the stack with no layer, for an unknown cause. So the zero of these shifts is unsure by about that much, and those from the blank were mostly more negative than the measured ones.", "threshold_shift_of_all_cells_V": {"mean": -0.603, "standard_error": 0.077, "cells": 122, "mean_from_the_stack_with_no_layer": -0.338}, "r2SCAN": {"vacuum_step_hafnia_less_silica_eV": -0.708, "slab_gap_eV": 1.106, "highest_filled_state_shares": {"O": 0.95, "Si": 0.0, "Hf": 0.04, "Li": 0.0, "U": 0.0}, "lowest_empty_state_shares": {"O": 0.09, "Si": 0.0, "Hf": 0.0, "Li": 0.0, "U": 0.9}, "threshold_shift_V": -0.176, "largest_force_left_eV_per_angstrom": 0.73, "dopants": {"Li": {"effective_coordination_number": 2.52, "oxygen_bond_angstrom": 1.95, "share_of_its_oxygens_on_Si": 0.23, "share_of_its_oxygens_on_Hf": 0.69}, "U": {"effective_coordination_number": 4.49, "oxygen_bond_angstrom": 2.013, "share_of_its_oxygens_on_Si": 0.32, "share_of_its_oxygens_on_Hf": 0.47}}, "Si_O_Si_bridges": 43, "oxygens_on_one_Si": 10, "O_O_bonds": 0}, "structure_from_the_learned_potentials": {"cell_angstrom": [10.5, 10.5, 29.0], "elements": "O Si O O O O Si O O O Si O O Si O O Si Si Si O O Si O O O Si Si O Si O O O Si O O Si Si O O Si O Si O Si O O O O Si Si O O Si O O Si O O Si O O O O O O O Si O O O Si O O O Hf O O O O O Hf O O Hf O O Hf O O O Hf O O O Hf O O O Hf O Hf O O O O O O O O O O O Hf O O Hf Hf Hf O O Hf O O Hf Hf Hf Hf Hf Hf Hf O O O Hf Hf Hf O O O O O O Hf O O O O O Li Li U U Li Li O U O O O O O O U O O O", "tags": "0100100010110011011101001011001101001001100010000001001000010111011011111122122211121122122121122121112221121222221121222221212221111111211112121111111111111111111111", "positions_angstrom": [[7.891, 5.193, 6.413], [9.339, 1.783, 10.441], [6.822, 0.282, 8.143], [1.609, 0.13, 8.093], [1.752, 1.731, 10.389], [0.536, 1.276, 5.972], [8.693, 3.921, 7.077], [8.406, 7.182, 8.114], [3.278, 10.07, 12.264], [0.491, 7.145, 8.007], [8.973, 4.637, 10.19], [7.808, 1.82, 9.946], [2.058, 3.404, 5.463], [9.74, 7.282, 9.053], [9.754, 6.07, 10.17], [6.981, 8.794, 10.008], [4.563, 2.6, 8.352], [1.857, 10.09, 13.189], [0.834, 8.998, 15.863], [7.508, 4.818, 10.805], [5.439, 8.671, 7.846], [9.798, 9.393, 11.413], [3.94, 5.146, 5.324], [1.858, 6.798, 5.734], [3.357, 7.688, 10.05], [4.308, 0.776, 6.023], [6.074, 5.494, 11.065], [0.785, 9.29, 12.149], [6.03, 9.64, 8.996], [7.02, 7.79, 5.94], [5.931, 9.5, 12.329], [5.094, 1.578, 12.093], [7.302, 1.797, 8.409], [9.959, 8.663, 9.942], [4.41, 7.724, 5.578], [0.564, 7.515, 6.41], [6.944, 8.434, 11.605], [9.622, 7.086, 5.782], [4.414, 2.258, 5.274], [5.618, 2.94, 12.903], [9.514, 0.511, 11.429], [1.221, 1.483, 8.896], [6.127, 2.892, 8.449], [3.434, 6.524, 6.06], [10.328, 10.33, 15.92], [3.928, 3.719, 7.397], [5.436, 10.142, 5.666], [4.317, 1.161, 7.614], [8.194, 6.815, 6.534], [3.628, 3.622, 5.808], [8.135, 2.38, 7.125], [2.943, 1.193, 15.969], [0.884, 2.815, 6.392], [3.536, 6.479, 7.67], [10.11, 1.412, 9.068], [1.424, 10.497, 6.471], [8.848, 4.271, 8.638], [2.868, 0.084, 5.735], [5.616, 8.594, 6.229], [9.692, 3.33, 10.916], [0.703, 9.109, 6.153], [6.393, 6.916, 11.823], [4.588, 3.066, 14.133], [4.94, 10.338, 10.066], [10.112, 3.799, 6.304], [4.008, 2.697, 9.854], [3.686, 6.361, 9.306], [1.507, 2.741, 7.908], [5.242, 4.287, 11.924], [8.499, 8.674, 12.118], [4.801, 0.003, 11.707], [5.203, 5.77, 9.735], [1.414, 1.077, 13.543], [6.659, 6.198, 19.926], [10.093, 0.677, 22.196], [8.345, 10.061, 21.91], [10.056, 0.919, 20.033], [6.593, 9.739, 23.721], [8.344, 7.337, 21.717], [8.341, 2.088, 21.71], [10.137, 4.94, 18.419], [6.27, 3.457, 19.343], [9.61, 2.406, 15.206], [4.842, 8.592, 23.298], [10.106, 6.208, 20.073], [5.234, 8.761, 17.885], [1.342, 8.593, 23.302], [1.342, 4.815, 21.912], [6.045, 0.868, 15.437], [4.842, 10.062, 21.907], [8.342, 3.339, 23.296], [6.663, 3.577, 16.29], [8.343, 4.812, 21.91], [9.458, 5.106, 16.22], [8.408, 7.657, 19.637], [3.094, 2.046, 23.666], [3.097, 7.298, 23.674], [8.41, 3.863, 18.216], [6.592, 5.926, 22.201], [3.138, 8.656, 19.574], [10.034, 10.272, 18.271], [1.219, 8.975, 17.47], [4.84, 4.814, 21.911], [6.589, 7.298, 23.669], [6.592, 2.047, 23.664], [8.291, 0.998, 18.083], [0.934, 1.218, 17.894], [4.839, 7.339, 21.714], [3.068, 6.171, 20.085], [4.84, 2.088, 21.71], [10.089, 2.045, 23.669], [1.342, 10.063, 21.909], [3.092, 0.677, 22.195], [1.339, 7.341, 21.72], [1.916, 9.244, 14.614], [8.292, 2.374, 19.57], [8.344, 8.591, 23.3], [2.967, 4.958, 18.407], [3.091, 9.739, 23.722], [1.339, 2.09, 21.712], [4.841, 3.339, 23.296], [10.094, 9.738, 23.725], [10.09, 7.296, 23.678], [1.443, 7.649, 19.551], [10.092, 5.929, 22.204], [1.321, 2.299, 19.558], [1.341, 3.341, 23.298], [6.594, 0.676, 22.194], [3.091, 5.929, 22.203], [6.628, 10.107, 18.473], [10.22, 8.768, 19.679], [3.02, 0.969, 20.025], [6.58, 0.963, 20.094], [6.756, 5.089, 18.093], [4.862, 7.575, 19.544], [4.734, 2.185, 19.653], [6.592, 4.487, 23.724], [6.643, 8.761, 19.98], [1.779, 4.196, 12.461], [10.12, 3.448, 19.887], [4.73, 6.041, 18.092], [10.092, 4.486, 23.726], [8.14, 3.771, 14.945], [3.09, 4.487, 23.726], [7.145, 2.937, 13.372], [8.163, 5.55, 14.116], [8.502, 6.374, 18.113], [5.059, 1.01, 18.023], [3.272, 10.158, 18.434], [5.269, 7.385, 16.646], [4.933, 2.185, 16.095], [1.07, 1.906, 15.62], [2.346, 8.945, 10.651], [8.425, 10.405, 15.285], [3.136, 3.488, 19.758], [2.79, 3.501, 11.178], [2.738, 5.092, 9.892], [4.069, 3.522, 17.22], [7.864, 8.548, 15.196], [6.698, 6.255, 16.356], [1.736, 3.549, 15.215], [1.29, 3.752, 18.001], [8.573, 6.885, 15.706], [0.039, 7.655, 15.471], [1.386, 6.255, 18.099], [8.325, 9.002, 17.982]]}, "structure_after_r2SCAN": {"cell_angstrom": [10.5, 10.5, 29.0], "elements": "O Si O O O O Si O O O Si O O Si O O Si Si Si O O Si O O O Si Si O Si O O O Si O O Si Si O O Si O Si O Si O O O O Si Si O O Si O O Si O O Si O O O O O O O Si O O O Si O O O Hf O O O O O Hf O O Hf O O Hf O O O Hf O O O Hf O O O Hf O Hf O O O O O O O O O O O Hf O O Hf Hf Hf O O Hf O O Hf Hf Hf Hf Hf Hf Hf O O O Hf Hf Hf O O O O O O Hf O O O O O Li Li U U Li Li O U O O O O O O U O O O", "tags": "0100100010110011011101001011001101001001100010000001001000010111011011111122122211121122122121122121112221121222221121222221212221111111211112121111111111111111111111", "positions_angstrom": [[7.891, 5.193, 6.413], [9.336, 1.812, 10.435], [6.822, 0.282, 8.143], [1.609, 0.13, 8.093], [1.753, 1.74, 10.381], [0.536, 1.276, 5.972], [8.693, 3.921, 7.077], [8.406, 7.182, 8.114], [3.347, 10.268, 12.165], [0.491, 7.145, 8.007], [9.028, 4.655, 10.175], [7.813, 1.873, 9.934], [2.058, 3.404, 5.463], [9.74, 7.282, 9.053], [9.821, 6.08, 10.162], [7.031, 8.838, 9.981], [4.563, 2.6, 8.352], [1.853, 10.349, 12.898], [0.447, 9.319, 15.283], [7.569, 4.881, 10.757], [5.439, 8.671, 7.846], [9.794, 9.442, 11.317], [3.94, 5.146, 5.324], [1.858, 6.798, 5.734], [3.338, 7.637, 10.069], [4.308, 0.776, 6.023], [6.136, 5.554, 10.955], [0.856, 9.458, 11.87], [6.03, 9.64, 8.996], [7.02, 7.79, 5.94], [5.938, 9.502, 12.262], [5.44, 1.537, 11.771], [7.302, 1.797, 8.409], [9.927, 8.701, 9.86], [4.41, 7.724, 5.578], [0.564, 7.515, 6.41], [6.977, 8.457, 11.567], [9.622, 7.086, 5.782], [4.414, 2.258, 5.274], [5.686, 2.929, 12.612], [9.422, 0.531, 11.419], [1.221, 1.483, 8.896], [6.127, 2.892, 8.449], [3.434, 6.524, 6.06], [10.04, 10.72, 15.332], [3.928, 3.719, 7.397], [5.436, 10.142, 5.666], [4.317, 1.161, 7.614], [8.194, 6.815, 6.534], [3.628, 3.622, 5.808], [8.135, 2.38, 7.125], [2.783, 1.224, 15.582], [0.884, 2.815, 6.392], [3.536, 6.479, 7.67], [10.113, 1.399, 9.076], [1.424, 10.497, 6.471], [8.848, 4.271, 8.638], [2.868, 0.084, 5.735], [5.616, 8.594, 6.229], [9.725, 3.346, 10.904], [0.703, 9.109, 6.153], [6.392, 6.959, 11.752], [4.285, 2.91, 13.482], [4.878, 10.268, 9.974], [10.112, 3.799, 6.304], [3.985, 2.655, 9.858], [3.737, 6.349, 9.292], [1.507, 2.741, 7.908], [5.321, 4.322, 11.73], [8.547, 8.658, 12.056], [4.872, 0.028, 11.587], [5.3, 5.858, 9.608], [1.417, 1.366, 13.154], [6.228, 6.552, 19.251], [9.694, 1.054, 21.481], [7.946, 10.438, 21.194], [9.675, 1.287, 19.319], [6.194, 10.116, 23.006], [7.945, 7.714, 21.002], [7.942, 2.464, 20.994], [9.761, 5.279, 17.707], [6.054, 3.784, 18.779], [9.619, 2.909, 14.844], [4.443, 8.968, 22.583], [9.716, 6.567, 19.348], [4.956, 8.94, 17.084], [0.943, 8.97, 22.586], [0.942, 5.191, 21.196], [5.917, 0.844, 15.39], [4.443, 10.438, 21.191], [7.943, 3.715, 22.58], [6.01, 3.654, 15.75], [7.944, 5.189, 21.194], [9.402, 5.585, 15.636], [8.005, 8.007, 18.942], [2.694, 2.423, 22.95], [2.698, 7.674, 22.959], [8.036, 4.074, 17.109], [6.193, 6.303, 21.485], [2.734, 9.021, 18.774], [9.636, 10.564, 17.624], [0.692, 9.127, 16.888], [4.441, 5.19, 21.195], [6.19, 7.675, 22.954], [6.192, 2.423, 22.948], [7.949, 1.285, 17.36], [0.757, 1.354, 17.314], [4.44, 7.715, 20.999], [2.697, 6.562, 19.354], [4.441, 2.464, 20.994], [9.69, 2.422, 22.953], [0.943, 10.439, 21.193], [2.693, 1.054, 21.479], [0.94, 7.717, 21.004], [1.767, 9.531, 14.318], [7.867, 2.683, 18.813], [7.945, 8.967, 22.585], [2.595, 5.215, 17.778], [2.692, 10.116, 23.006], [0.94, 2.466, 20.996], [4.442, 3.715, 22.58], [9.695, 10.114, 23.01], [9.691, 7.672, 22.962], [1.043, 7.978, 18.825], [9.693, 6.305, 21.488], [0.906, 2.634, 18.92], [0.942, 3.717, 22.582], [6.195, 1.052, 21.478], [2.692, 6.305, 21.487], [6.233, 10.417, 17.661], [9.791, 9.113, 19.053], [2.635, 1.372, 19.329], [6.226, 1.3, 19.344], [6.299, 5.396, 17.531], [4.448, 7.93, 18.793], [4.297, 2.599, 18.954], [6.192, 4.863, 23.008], [6.254, 9.12, 19.217], [1.709, 4.316, 12.31], [9.616, 3.802, 19.105], [4.355, 6.283, 17.386], [9.692, 4.862, 23.01], [7.926, 4.025, 14.939], [2.691, 4.863, 23.01], [7.085, 2.943, 13.373], [7.93, 5.576, 13.715], [8.056, 6.617, 17.475], [4.579, 1.21, 17.489], [2.678, 10.651, 17.776], [5.019, 7.584, 15.817], [4.55, 2.279, 15.6], [0.941, 2.221, 15.258], [2.297, 8.962, 10.433], [7.732, 10.551, 14.78], [2.623, 3.906, 19.271], [2.809, 3.455, 11.241], [2.889, 5.03, 9.95], [3.809, 3.596, 17.094], [7.24, 8.653, 14.556], [6.4, 6.244, 15.646], [2.091, 3.633, 14.89], [0.901, 3.942, 17.263], [8.225, 7.159, 15.082], [-0.434, 8.142, 14.637], [1.0, 6.478, 17.436], [7.986, 9.27, 17.206]]}, "run_times": ["melt and quench of 2 cells with the learned potential PET-MAD, 64 runs (166 atoms): 2,204 to 5,526 s each on 4 vCPUs (AMD EPYC, Intel Xeon).", "r²SCAN relaxation, 127 runs (166 atoms): 460 to 5,782 s each on 16 vCPUs (AMD EPYC, Intel Xeon).", "HSE06 single point, 4 runs (166 atoms): 668 to 1,312 s each on 16 vCPUs (AMD EPYC, Intel Xeon)."]}